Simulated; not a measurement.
{"formula": "Au4InBiSb2", "space_group": "I4/mmm", "property": "electric field gradients and quadrupole couplings", "method": {"name": "r²SCAN", "program": "dft", "known_error": "These runs use's own PAW data, which differ from the ground state's."}, "notes": ["Spin–orbit coupling is left out, which can move the gradients at and beside Au, In, Bi and Sb. In our tests it moved some heavy elements' by next to nothing, and Bi's in Bi₂Se₃ by over half."], "caution": "Some of these results are doubtful; see the notes after them.", "structure": {"cell": {"a": 5.745, "c": 11.462}, "sites": [["Au", "4c", 0, 0.5, 0], ["Au", "4e", 0, 0, 0.2424], ["In", "2a", 0, 0, 0], ["Bi", "2b", 0, 0, 0.5], ["Sb", "4d", 0, 0.5, 0.25]], "relaxed_in": "r²SCAN", "starting_structure": "a calculated one from the Alexandria database"}, "values": {"sites": {"Au1": {"Vzz_1e21_V_per_m2": 9.66, "asymmetry": 0.18, "isotope": "197Au", "quadrupole_coupling_size_MHz": 128, "highest_NQR_line_MHz": 64.2}, "Au2": {"Vzz_1e21_V_per_m2": 7.85, "asymmetry": 0.0, "isotope": "197Au", "quadrupole_coupling_size_MHz": 104, "highest_NQR_line_MHz": 51.9}, "In": {"Vzz_1e21_V_per_m2": -4.07, "asymmetry": 0.0, "isotope": "115In", "quadrupole_coupling_size_MHz": 76.0, "highest_NQR_line_MHz": 12.7}, "Bi": {"Vzz_1e21_V_per_m2": 17.6, "asymmetry": 0.0, "Vzz_axis": "along c (towards a neighbouring Au)", "isotope": "209Bi", "quadrupole_coupling_size_MHz": 180, "highest_NQR_line_MHz": 30.0}, "Sb": {"Vzz_1e21_V_per_m2": null}}}, "ground_state": {"method": "r²SCAN", "program": "dft", "energy_above_hull_meV_per_atom": 39, "magnetic_order": "none"}, "notes_on_the_results": {"notes": ["The gradients are for atoms at rest. Vzz is the tensor's principal value of largest size. A coupling is the size of eQVzz/h, for the isotope's tabulated quadrupole moment Q (Stone, IAEA, INDC(NDS)-0833, 2021, and for Bi arXiv:2503.19488). A site's number counts its element's sites in the structure's order.", "In 10²¹ V/m², Vzz comes out as +2.15 (asymmetry 0.00) at Sb. That isn't given as a value, since it changes much with the k-points.", "By Löwdin's projections in the DFT code, Bi's p orbital along the axis of Vzz holds 1.05 electrons, and the two across it 1.10 each on average. These counts move charge from anions to cations, so they compare only between sites with like neighbours, and to about 0.03 electron. In our tests an imbalance of under 0.2 electron followed the gradient poorly.", "The gradient at Au1 and Au2 is less sure than the known error says. Those of linear gold(I) were 11 to 38% too small, and those of square-planar gold(III) up to 1.9 mm/s off, most of all where the measured one is near zero.", "At Au1, Au2 and In, a coarser mesh of k-points may change the gradient by up to a quarter, or by 0.04 × 10²¹ V/m² where it is small."]}, "run_times": {"this_property": ["r²SCAN single point with electric field gradients (8 atoms, 2,000 k-points): 61 s on 4 vCPUs (Intel Xeon).", "r²SCAN single point with electric field gradients on a coarser k-mesh as a check (8 atoms, 972 k-points): 32 s on 4 vCPUs (Intel Xeon).", "r²SCAN single point (8 atoms, 432 k-points): 23 s on 4 vCPUs (AMD EPYC).", "Together these used 7.7 vCPU-minutes."]}}